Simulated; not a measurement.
{"formula": "Ti2Nb5", "space_group": "I4/mmm", "property": "magnetic moments under pressure", "method": {"name": "r²SCAN, from cells of slightly less and more volume with the shape and atoms relaxed, at 0 K", "program": "dft", "known_error": "In our tests of r²SCAN on three strongly magnetic metals, the net moment's fall with pressure was within 12% of the measured one in two of them, but three times too small in YFe₂, and in 29 crystals whose d ln m/d ln V was 1 or more, another meta-GGA found no magnetic order in half, and typically differed by a factor of two in the rest."}, "notes": ["The remaining notes are on the crystal's structure and ground state.", "r²SCAN can give a metal moments that are too large, or that the real one lacks, and can choose the wrong order."], "caution": "Some of these results are doubtful; see the notes after them.", "values": {"log_moment_slope_with_log_volume": 4.65, "hydrostatic_bulk_modulus_GPa": 144}, "structure": {"cell": {"a": 3.3, "c": 22.97}, "sites": [["Ti", "4e", 0, 0, 0.287], ["Nb", "2a", 0, 0, 0], ["Nb", "4e", 0, 0, 0.1425], ["Nb", "4e", 0, 0, 0.4275]], "relaxed_in": "r²SCAN", "starting_structure": "a calculated one from the Alexandria database"}, "ground_state": {"method": "r²SCAN", "program": "dft", "energy_above_hull_meV_per_atom": 29, "magnetic_order": "antiferromagnetic"}, "notes_on_the_results": {"notes": ["With 2% less and more volume (steps of 0.02 in ln V), and the shape and atoms relaxed, in the same magnetic order, the pressure changes by +2.99 and −2.78 GPa, which is a bulk modulus of 144 GPa. Each 1% of volume changes a by 0.34% and c by 0.32%.", "The integral of the spin density's size, which is 0.34 μB per atom, changes by −9.34% when squeezed and by +9.24% when stretched, so d ln m/d ln V is 4.65.", "Its elastic constants didn't settle whether the structure is mechanically stable, and these results are for it with its symmetry kept.", "The remaining notes are on the crystal's structure and ground state.", "In its magnetic order, a distortion strains the crystal by up to 1.3%, which is averaged out in the structure that is given."]}, "run_times": {"this_property": ["r²SCAN relaxation in a fixed cell, 8 runs (14 atoms, 432 k-points, spin-polarised): from 22 s (1 step) to 81 s (3 steps) on 16 vCPUs (AMD EPYC), summing to 7.7 min."]}}